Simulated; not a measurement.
{"formula": "BaV4F12", "space_group": "I4/mmm", "property": "orbital make-up of the electronic states", "method": {"name": "r²SCAN+U (U = 1 eV on V), with Löwdin's projections of the states", "program": "our DFT code", "known_error": "In our tests on eleven compounds of Cr to Ni, VASP's U, which acts on other orbitals than our DFT code's, gave the d states 1 to 9 points more of the valence edge, in one made the lowest empty state another band's, and moved the d states' centre up by up to 0.4 eV and the anion's p down by up to 0.6 in the five where those were compared, while another choice of orbitals often changes a share by 10 to 60% of itself."}, "notes": ["Our DFT code projects the states on free atoms' orbitals, made orthogonal by Löwdin's method, and our own script averages over energy, so counts and shares are approximate.", "A shell's centre is the mean energy of the middle 80% of its filled states, over all its element's atoms, and its marks are the means around their 10% and 90% points. Its count includes its share of the bonds, so a formally empty shell has one too.", "What a shell has below the lowest energy that is counted, as in the 2s bands of N, O and F, is left out, so its count can be short.", "Energies are from the Fermi level, and states are counted down to −12 eV, or −17 for Ba 5p. A shell may have gaps between its marks, so its centre is a mean and needn't be a level. Weight in a distant band can pull a mark far out, and the centre too.", "The U lowers the filled states of the shell that it acts on and raises the empty ones, so these figures depend on its size.", "Densities of states are of both spins, and are converged to about 5%, except beside narrow peaks and in dips. Those at the Fermi level are averaged over about 0.1 eV, so beside a steep edge they take in its tail.", "The rest of the states lies in shells that aren't named, such as most elements' outer s, or in no orbital, as between the atoms. Most metals' empty p shells aren't projected on, so their neighbours' counts and shares take in part of that weight.", "The empty d shell of Ba is projected on for the shares, and not for the counts.", "The d shell of Ba is wide enough to take in part of the neighbours' states, so its weight at the Fermi level can be too high.", "These states are calculated without spin–orbit coupling, which would split Ba 5p.", "The remaining notes are on the crystal's structure and ground state.", "r²SCAN+U can choose the wrong magnetic order, or give one to a crystal that really has none.", "With a U, an order of the d orbitals can distort a crystal far more than it really does."], "caution": "The crystal's structure or ground state is in some doubt; see the notes after the results.", "structure": {"cell": {"a": 8.061, "c": 7.958}, "sites": [["Ba", "2a", 0, 0, 0], ["V", "8f", 0.25, 0.25, 0.25], ["F", "8h", 0.2441, 0.2441, 0], ["F", "16n", 0, 0.2418, 0.2405]], "relaxed_in": "r²SCAN+U (U = 1 eV on V)", "starting_structure": "a calculated one from the Alexandria database"}, "values": {"filled_shells": {"Ba 5p": {"electrons_per_atom": 5.9, "centre_eV": -12.83, "lower_mark_eV": -12.9, "upper_mark_eV": -10.7}, "V 3d": {"electrons_per_atom": 3.1, "centre_eV": -2.2, "lower_mark_eV": -7.1, "upper_mark_eV": -0.3}, "F 2p": {"electrons_per_atom": 5.6, "centre_eV": -6.13, "lower_mark_eV": -7.5, "upper_mark_eV": -5.1}}, "states_at_the_fermi_level_per_eV_per_atom": 0.24, "mean_states_per_eV_per_atom_in_ranges_from_the_fermi_level": {"−1.5 to 0 eV": 0.39, "−0.3 to 0 eV": 0.32, "0 to 0.3 eV": 0.32, "0 to 1.5 eV": 0.079}, "shares_at_the_fermi_level_percent": {"V 3d": 90, "F 2p": 9, "the rest": 1}, "states_at_the_fermi_level_per_eV_per_atom_of_its_element": {"Ba 5d": 0.01, "V 3d": 0.93, "F 2p": 0.03}}, "ground_state": {"method": "r²SCAN+U", "program": "our DFT code", "energy_above_hull_meV_per_atom": 35, "magnetic_order": "antiferromagnetic"}, "notes_on_the_results": {"notes": ["Within 1.5 eV of the Fermi level the density of states, per eV and atom and averaged over about 0.1 eV, is highest (1.19) at −0.90 eV. It stays above half of that from −1.03 to −0.73 eV. Within 1.5 eV of the Fermi level it is lowest (0.000) at +1.40 eV.", "The remaining notes are on the crystal's structure and ground state.", "The crystal's relaxation began in space group Fmmm with 17 atoms in the primitive cell, and ended within 0.03 Å of the higher symmetry of space group I4/mmm.", "The electrons with a U may settle in several states, and this is the lowest that a search found in this cell.", "The crystal comes out as a metal with its U, which suits insulators: a U favours moments, and an order of charges or orbitals that would open a gap can be missed."]}, "run_times": {"this_property": ["Our DFT code, r²SCAN+U single point with density of states, 2 runs (17 atoms, 7×7×7 k-mesh, 12×12×12 k-mesh for the density of states, spin-polarised): 3.5 to 3.8 min each on 16 vCPUs (AMD EPYC).", "Of these, the runs added for the analysis of the shells (methods run: r²SCAN+U) used 55 vCPU-minutes.", "Of these, the runs added for the analysis of the Fermi level (methods run: r²SCAN+U) used 61 vCPU-minutes.", "A calculation may also rest on runs that weren't added for it."]}}